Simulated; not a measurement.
{"material": "amorphous Zn₅₇Si₂₂Sn₂₁ oxide", "family": "amorphous oxide semiconductors", "design": {"base": "Zn", "second": "Sn", "second_percent": 21, "third": "Si", "third_percent": 22, "fourth": null, "fourth_percent": 0}, "nominal_atomic_percent": {"O": 58.85, "Si": 9.05, "Sn": 8.64, "Zn": 23.46}, "method": "One cell of this glass, which learned potentials quenched from the melt and DFT then relaxed. One cell's values scatter about the glass's. Springs kept the hot anions from pairing. So fast a quench leaves more disorder than a real glass has, and the composition may really crystallise or unmix. VASP then calculated the cells in r²SCAN+rVV10 at one k-point, without spin. A cell counts as relaxed if no force is over 0.15 eV/Å. A learned potential proposes how the ions follow a strain or a field, and directions in which it slides are pinned. That can leave one cell's modulus a fifth too high. The moduli are Voigt's averages, an upper bound. Neighbours are counted within 1.32 times the cation's usual distance to its three nearest anions, and their means are over the cations. The mean bond length averages each kind of bond's median. The formation energy is from the elements' crystals and molecules, whose runs had their own cutoff and k-meshes, with no correction. The electrons' responses are plain r²SCAN's. The spectrum is of independent electrons on a finer mesh, with the empty bands raised by HSE06's shift. Tauc's line is fitted where α is 30,000 to 200,000 per cm, and no gap is given where it ends well below the cells' lowest transitions. The index is at 633 nm, from ε∞ in a finite field, with that spectrum's dispersion.", "check_against_measurements": {"summary": "Against measurements on dense films and bulk glasses of oxides and oxynitrides, this method's mean error, and its root-mean-square error in a change, were: density 1% low and 5% (45 cases); Young's modulus 18% low and 21% (29 cases); index 1% high and 3% (34 cases); dielectric constant κ 3% low and 37% (76 cases); Tauc gap 13% low and 23% (31 cases, and 1 with no value). Over amorphous materials of all sorts, they were 1% high and 2% for 50 bond lengths, and 1% high and 13% for 53 coordination numbers. No formation energy or thermal conductivity was compared.", "properties": {"density": {"bar": "met", "least_change_taken_as_resolved": "12%"}, "Young's modulus": {"bar": "missed, with an error in a change of 21% (23% among films), against a bar of 11% and 64% for predicting no change", "least_change_taken_as_resolved": "26%"}, "refractive index": {"bar": "missed, with an error in a change of 4.1% among films, against a bar of 3.5% and 19% for predicting no change", "least_change_taken_as_resolved": "7%"}, "dielectric constant κ": {"bar": "missed, with an error in a change of 37% (45% among films), against a bar of 15% and 90% for predicting no change", "least_change_taken_as_resolved": "57%"}, "mean bond length": {"bar": "missed, with an error in a change of 2.7% among films, against a bar of 2% and 22% for predicting no change", "least_change_taken_as_resolved": "4%"}, "mean coordination number": {"bar": "missed, with an error in a change of 13% (15% among films), against a bar of 10% and 69% for predicting no change", "least_change_taken_as_resolved": "17%"}}}, "atoms_in_the_cell": {"O": 57, "Si": 9, "Sn": 8, "Zn": 23}, "density_g_per_cm3": 5.064, "youngs_modulus_gpa": 111.761, "mean_coordination": 4.575, "mean_bond_length_angstrom": 1.932, "formation_energy_ev_per_atom": -2.022, "bulk_modulus_gpa": 105.291, "shear_modulus_gpa": 42.235, "failures": [], "structure_from_the_learned_potential": {"cubic_cell_side_angstrom": 10.712, "positions_angstrom": {"O": [[8.676, 3.93, 3.74], [3.124, 10.691, 10.06], [0.889, 3.077, 1.082], [8.956, 9.288, 2.602], [7.497, 3.773, 1.381], [0.736, 1.7, 4.423], [0.491, 1.173, 9.804], [4.623, 7.151, 5.905], [0.078, 9.324, 10.218], [7.621, 6.961, 2.571], [2.631, 2.871, 9.948], [1.674, 7.13, 4.668], [4.424, 1.766, 7.891], [9.478, 4.955, 6.789], [8.538, 7.941, 0.327], [0.082, 3.701, 9.436], [4.273, 8.424, 0.505], [2.125, 0.556, 7.387], [10.453, 9.736, 4.832], [5.278, 4.651, 7.427], [0.8, 0.142, 1.764], [6.792, 8.793, 4.981], [3.668, 0.998, 5.307], [9.56, 7.407, 5.843], [2.958, 5.315, 2.326], [6.036, 2.788, 9.963], [9.124, 1.421, 1.967], [1.033, 6.917, 7.418], [10.305, 5.808, 1.722], [6.058, 5.277, 4.039], [3.642, 4.295, 5.072], [9.021, 6.979, 8.542], [7.495, 9.269, 7.834], [0.039, 9.666, 7.49], [3.17, 2.664, 3.01], [7.301, 6.485, 6.66], [0.807, 4.496, 4.052], [3.138, 5.847, 8.494], [1.097, 6.502, 10.097], [4.197, 10.441, 2.179], [6.519, 9.174, 1.698], [2.476, 9.381, 5.702], [7.285, 3.174, 6.283], [4.863, 4.006, 1.224], [1.146, 7.989, 2.111], [1.571, 3.411, 6.733], [6.423, 5.404, 10.283], [5.872, 10.58, 9.581], [5.824, 2.407, 3.387], [4.524, 9.764, 7.271], [8.541, 10.674, 9.681], [5.639, 7.64, 8.757], [9.647, 1.913, 6.741], [4.595, 7.996, 3.116], [2.536, 8.436, 8.89], [7.256, 1.082, 7.563], [8.036, 1.037, 4.826]], "Si": [[4.914, 8.983, 1.878], [7.27, 10.634, 8.722], [8.912, 6.474, 6.992], [6.251, 3.961, 0.344], [1.033, 2.621, 10.219], [7.931, 8.345, 1.784], [3.328, 10.613, 6.441], [8.079, 1.79, 6.302], [1.915, 6.877, 8.752]], "Sn": [[6.1, 8.213, 6.764], [7.766, 2.326, 3.046], [4.615, 4.201, 3.261], [2.101, 3.059, 4.791], [1.356, 10.237, 8.97], [0.648, 8.292, 6.013], [4.42, 9.164, 9.371], [1.275, 6.156, 2.956]], "Zn": [[2.841, 3.709, 1.162], [3.719, 5.53, 6.57], [8.442, 9.674, 4.543], [9.778, 0.222, 0.468], [2.517, 10.433, 1.23], [3.422, 8.023, 4.634], [5.967, 2.882, 7.846], [0.064, 5.01, 0.085], [10.711, 7.714, 0.555], [6.462, 4.863, 5.875], [9.379, 8.935, 8.809], [4.381, 1.091, 3.539], [2.9, 2.761, 7.846], [8.463, 5.266, 2.341], [4.544, 1.494, 9.783], [5.004, 5.727, 8.995], [10.508, 3.487, 7.554], [0.219, 9.455, 2.974], [6.223, 7.204, 3.939], [9.9, 4.466, 5.022], [0.237, 1.854, 2.573], [0.188, 0.602, 5.964], [7.459, 6.959, 9.739]]}}, "structure_relaxed_by_dft": {"cubic_cell_side_angstrom": 10.586, "positions_angstrom": {"O": [[8.601, 3.773, 3.624], [3.071, 10.485, 10.022], [0.806, 3.241, 1.077], [8.937, 8.981, 2.643], [7.496, 3.626, 1.207], [0.481, 2.018, 4.48], [0.546, 1.235, 9.797], [4.557, 7.015, 5.863], [0.104, 9.308, 10.32], [7.366, 6.829, 2.345], [2.705, 2.929, 9.824], [1.859, 7.087, 4.677], [4.102, 1.483, 7.699], [9.371, 4.74, 6.568], [8.38, 7.923, 0.226], [0.186, 3.758, 9.3], [4.327, 8.222, 0.537], [1.834, 0.609, 7.315], [10.361, 9.655, 4.923], [4.747, 4.278, 7.352], [0.935, 0.261, 1.913], [6.735, 8.631, 4.912], [3.475, 1.187, 5.254], [9.581, 7.228, 5.793], [2.98, 5.392, 2.108], [5.883, 2.581, 9.746], [9.072, 1.286, 2.016], [1.596, 6.574, 7.258], [10.159, 5.933, 1.815], [6.013, 5.076, 3.84], [3.665, 4.382, 4.899], [8.914, 6.732, 8.369], [7.454, 9.082, 7.781], [0.09, 9.216, 7.631], [3.069, 2.623, 2.964], [7.158, 6.267, 6.485], [0.973, 4.558, 4.047], [3.138, 5.712, 9.283], [0.761, 6.51, 9.925], [4.081, 10.253, 2.167], [6.497, 9.211, 1.751], [2.499, 9.442, 5.745], [7.021, 3.098, 6.179], [4.894, 4.102, 1.006], [1.328, 8.064, 2.139], [1.646, 3.498, 6.662], [6.513, 5.119, 9.801], [5.828, 10.403, 9.526], [5.693, 2.31, 3.139], [4.479, 9.638, 7.243], [8.509, 0.032, 9.523], [5.581, 7.47, 8.644], [9.455, 1.865, 6.717], [4.581, 7.885, 3.134], [2.495, 8.29, 8.918], [7.067, 0.979, 7.419], [7.888, 0.981, 4.742]], "Si": [[4.909, 8.876, 1.901], [7.202, 10.468, 8.637], [8.791, 6.234, 6.813], [6.269, 3.814, 0.156], [1.098, 2.697, 10.159], [7.822, 8.255, 1.732], [3.353, 0.239, 6.628], [7.91, 1.756, 6.201], [1.94, 6.73, 8.858]], "Sn": [[6.049, 8.073, 6.691], [7.638, 2.212, 2.932], [4.477, 4.127, 3.001], [2.21, 2.985, 4.782], [1.312, 10.134, 8.96], [0.758, 8.184, 6.037], [4.391, 9.004, 9.291], [1.347, 6.163, 2.936]], "Zn": [[3.125, 4.662, 0.329], [2.958, 5.806, 6.008], [8.382, 9.525, 4.555], [9.694, 0.334, 0.475], [2.367, 9.809, 1.29], [3.53, 8.275, 4.658], [5.792, 2.606, 7.706], [10.497, 4.933, 0.211], [10.534, 7.683, 0.728], [5.949, 4.71, 5.76], [9.253, 8.677, 8.884], [4.208, 1.064, 3.432], [3.108, 3.218, 7.818], [8.274, 5.177, 2.391], [4.3, 1.429, 9.744], [4.981, 5.622, 8.633], [10.428, 3.421, 7.484], [0.224, 9.519, 3.045], [6.163, 6.994, 3.914], [9.95, 3.972, 4.884], [0.35, 1.996, 2.522], [0.27, 0.685, 5.934], [7.401, 6.767, 9.592]]}}, "run_times": ["melt and quench on the learned potential PET-MAD-S 1.6 (with VASP's single points, to correct its pressure), 6 runs (97 to 102 atoms): 2,771 to 5,416 s each on 16 vCPUs (AMD EPYC).", "r²SCAN+rVV10 relaxation in VASP, 6 runs (97 to 102 atoms): 642 to 2,411 s each on 16 vCPUs (AMD EPYC, Intel Xeon).", "r²SCAN response to a field in VASP, 4 runs (97 to 102 atoms): 1,086 to 2,602 s each on 16 vCPUs (AMD EPYC, Intel Xeon).", "r²SCAN+rVV10 force constants in VASP, 4 runs (97 to 102 atoms): 1,178 to 3,825 s each on 16 vCPUs (AMD EPYC, Intel Xeon).", "r²SCAN+rVV10 elastic constants in VASP, 6 runs (97 to 102 atoms): 1,936 to 3,059 s each on 16 vCPUs (AMD EPYC, Intel Xeon).", "HSE06 levels in VASP, 4 runs (97 to 102 atoms): 185 to 371 s each on 16 vCPUs (AMD EPYC, Intel Xeon).", "r²SCAN optical spectrum in VASP, 4 runs (97 to 102 atoms): 1,247 to 2,520 s each on 16 vCPUs (AMD EPYC)."]}